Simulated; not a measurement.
{"formula": "Mg2Ge", "space_group": "P4/nmm", "property": "band gap", "method": {"name": "HSE06, without phonons or spin–orbit coupling", "program": "dft", "known_error": "In our tests HSE06 closed several narrow gaps, of up to 0.3 eV, and an optical one of 0.75 eV. A zero can also be false where the real crystal has a lower symmetry."}, "structure": {"origin_choice": 2, "cell": {"a": 4.199, "c": 6.917}, "sites": [["Mg", "2a", 0.75, 0.25, 0], ["Mg", "2c", 0.25, 0.25, 0.3577], ["Ge", "2c", 0.25, 0.25, 0.7445]], "relaxed_in": "r²SCAN", "starting_structure": "a calculated one from the Alexandria database"}, "values": {"band_gap_eV": 0.0}, "measured": ["Measured on Mg2Ge (Fm-3m): band gap 0.54 eV (polycrystal).", "Measured on Mg2Ge (cubic, Fm-3m): band gap 0.55 eV."], "ground_state": {"method": "r²SCAN", "program": "dft", "energy_above_hull_meV_per_atom": 129, "band_gap_eV": 0.0, "magnetic_order": "none"}, "notes_on_the_results": {"notes": ["The remaining notes are on the crystal's structure and ground state.", "The crystal lies 129 meV per atom above another structure of this formula, a measured one (COD 9009014) in space group Fm-3m."]}, "run_times": {"this_property": ["HSE06 single point with band energies (6 atoms, 128 k-points, bands at 5 k-points): 17 s on 16 vCPUs (AMD EPYC)."]}}